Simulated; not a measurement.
{"formula": "EuAtBr", "space_group": "Pnma", "property": "band gap", "method": {"name": "HSE06, without phonons or spin–orbit coupling", "program": "our DFT code", "known_error": "In our tests on three rock-salt chalcogenides of divalent europium, HSE06's gap was 1 to 1.5 eV narrower than the measured one, and we have no test on its other compounds."}, "notes": ["With divalent europium this gap depends on the code: VASP's is usually about 0.3 eV narrower than our DFT code's.", "HSE06 with spin–orbit coupling isn't set up here for magnets.", "Spin–orbit coupling, which is left out, may change this gap.", "The remaining notes are on the crystal's structure and ground state.", "Rough estimates, from structures that learned potentials relaxed, put some other structures of this formula higher, and DFT didn't calculate them.", "Nearly all the compounds of At from which the hull is built are copies of like elements' compounds, so a missing competing phase is likelier than usual.", "r²SCAN can make the volume of a compound of divalent Eu 5% too small. Spin–orbit coupling, left out unless a result names it, is strong in At. In our r²SCAN tests it raised four astatides' formation energies by 0.2 eV per At atom, lowered KAtF₄'s by as much, and narrowed the astatides' gaps by up to 0.9 eV.", "r²SCAN puts europium's filled 4f states too high, so the real gap may be much wider than r²SCAN's.", "The ground state's two gaps alone don't show whether spin–orbit coupling has inverted the bands.", "r²SCAN+rVV10 can choose the wrong magnetic order, or give one to a crystal that really has none."], "structure": {"cell": {"a": 8.484, "b": 4.818, "c": 9.801}, "sites": [["Eu", "4c", 0.22, 0.25, 0.1274], ["At", "4c", 0.4736, 0.25, 0.8331], ["Br", "4c", 0.3555, 0.25, 0.4357]], "relaxed_in": "r²SCAN+rVV10", "starting_structure": "a guess, made by putting other elements into another crystal's structure, with its cell estimated from like compounds, by learned potentials and a fit to DFT's volumes"}, "values": {"band_gap_eV": 3.12, "gap_type": "direct", "valence_top_at": "Γ", "conduction_bottom_at": "Γ", "least_direct_gap_eV": 3.12, "band_gap_with_spin_orbit_eV": null}, "ground_state": {"method": "r²SCAN+rVV10", "program": "our DFT code", "energy_above_hull_meV_per_atom": 0, "band_gap_eV": 1.14, "band_gap_with_spin_orbit_eV": 0.86, "magnetic_order": "ferromagnetic"}, "notes_on_the_results": {"notes": ["Both edges belong to the majority spin."]}, "run_times": {"this_property": ["Our DFT code, HSE06 single point with band energies (12 atoms, 45 k-points, bands at 7 k-points, spin-polarised): 66 s on 16 vCPUs (AMD EPYC)."]}}